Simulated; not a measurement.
{"formula": "La2YNi9", "space_group": "R-3m", "property": "magnetic moments under pressure", "method": {"name": "r²SCAN, from cells of slightly less and more volume with the shape and atoms relaxed, at 0 K", "program": "dft", "known_error": "In our tests of r²SCAN on three strongly magnetic metals, the net moment's fall with pressure was within 12% of the measured one in two of them, but three times too small in YFe₂, and in 29 crystals whose d ln m/d ln V was 1 or more, another meta-GGA found no magnetic order in half, and typically differed by a factor of two in the rest."}, "caution": "The crystal's structure or ground state is in some doubt; see the notes after the results.", "values": {"log_moment_slope_with_log_volume": 3.59, "hydrostatic_bulk_modulus_GPa": 126}, "structure": {"cell": {"a": 4.956, "c": 24.925}, "sites": [["La", "6c", 0, 0, 0.1373], ["Y", "3a", 0, 0, 0], ["Ni", "3b", 0, 0, 0.5], ["Ni", "6c", 0, 0, 0.3328], ["Ni", "18h", 0.1661, 0.8339, 0.4114]], "relaxed_in": "r²SCAN", "starting_structure": "a calculated one from the Open Quantum Materials Database"}, "ground_state": {"method": "r²SCAN", "program": "dft", "energy_above_hull_meV_per_atom": 10, "magnetic_order": "antiferromagnetic", "kind_of_order_is_decided_in_this_method": false}, "notes_on_the_results": {"notes": ["With 2% less and more volume (steps of 0.02 in ln V), and the shape and atoms relaxed, in the same magnetic order, the pressure changes by +2.65 and −2.41 GPa, which is a bulk modulus of 126 GPa. Each 1% of volume changes a by 0.30% and c by 0.39%.", "The integral of the spin density's size, which is 0.23 μB per atom, changes by −7.49% when squeezed and by +6.85% when stretched, so d ln m/d ln V is 3.59.", "The remaining notes are on the crystal's structure and ground state.", "The magnetic order is undecided, since the lowest states are too close to rank with confidence. DFT often gives a metal weak moments that the real one lacks, so this one's may not be real."]}, "run_times": {"this_property": ["r²SCAN relaxation in a fixed cell, 5 runs (24 atoms, 256 k-points, spin-polarised): from 59 s (1 step) to 3.2 min (4 steps) on 16 vCPUs, summing to 8.6 min."]}}